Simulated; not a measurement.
{"material": "amorphous SiO₂/largely crystalline HfO₂ with an oxide layer of 75% Sn and 25% Tm", "family": "dipole layers between amorphous silica and largely crystalline hafnia", "design": {"dopant": "Sn", "codopant": "Tm", "share": 25}, "added_cations_1e14_per_cm2": {"Sn": 5.44, "Tm": 1.81}, "method": "Learned potentials made this structure. NEP89 quenched the two films, and PET-MAD relaxed them, and then, with every mass set to 25 u, melted the middle of the stack at 5000 K, held it at 3200 K for 4.5 ps, cooled it to 1400 K in 9 ps and then to 100 K, and relaxed it. r²SCAN in our DFT code at 500 eV (PAW, Γ point, dipole correction) then relaxed it for up to 12 steps, towards 0.12 eV/Å. Atoms tagged 0 stayed where the potentials put them, and those tagged 2 moved as one body. The undoped stacks' and crystalline oxides' values were calculated beforehand in our DFT code, with the same PAW files. A threshold shift is the vacuum step of a blank, which is the same stack with a layer of HfO₂, less this stack's. The learned potential is poor for open 4f shells, so it melted Lu in place of Tm, and only the DFT relaxation tells the two apart. There Tm is trivalent, with its 4f electrons held in the core, so their levels are left out of the gap.", "check_against_measurements": "This method missed its check: for six elements, differences between mean shifts were 0.32 V off, where 0.25 was allowed and predicting no change gives 0.44. That supports a large change's direction, and not its size. The other quantities are unchecked. No measured shift was compared for Sn. No measured shift was compared for Tm.", "limits": "There is no silicon channel, gate metal or fixed charge, and the layer was put at the interface by hand. The potentials have no explicit long-range electrostatics. PET-MAD's energies favour large dipoles more than r²SCAN's do, so it probably exaggerates differences between layers. The slab's free faces can set its gap. The melt's height is fixed by an assumed volume for each oxide, which the added thickness mostly repeats.", "note": "This is one small glass. Its step scatters from glass to glass by 0.6 to 1.2 V, depending on the layer, so only the mean of many is a prediction. A state's shares are as our DFT code divides it among the atoms, and another division would give other shares.", "caution": "Some of these results are doubtful; see the notes after them.", "zero_of_the_shifts": "The blank only adds HfO₂ to HfO₂, which should shift nothing, yet its vacuum step lies 0.26 ± 0.05 V from that of the stack with no layer, for an unknown cause. So the zero of these shifts is unsure by about that much, and those from the blank were mostly more negative than the measured ones. This layer's mean shift is negative from the blank and positive from the stack with no layer, so the calculation doesn't show which way it moves a threshold.", "threshold_shift_of_all_cells_V": {"mean": -0.07, "standard_error": 0.075, "cells": 117, "mean_from_the_stack_with_no_layer": 0.19}, "r2SCAN": {"vacuum_step_hafnia_less_silica_eV": -1.8, "slab_gap_eV": 3.195, "highest_filled_state_shares": {"O": 0.95, "Si": 0.0, "Hf": 0.05, "Sn": 0.0, "Tm": 0.0}, "lowest_empty_state_shares": {"O": 0.59, "Si": 0.01, "Hf": 0.05, "Sn": 0.33, "Tm": 0.02}, "threshold_shift_V": 0.655, "largest_force_left_eV_per_angstrom": 0.091, "dopants": {"Sn": {"effective_coordination_number": 4.68, "oxygen_bond_angstrom": 2.017, "share_of_its_oxygens_on_Si": 0.24, "share_of_its_oxygens_on_Hf": 0.68}, "Tm": {"effective_coordination_number": 5.85, "oxygen_bond_angstrom": 2.258, "share_of_its_oxygens_on_Si": 0.08, "share_of_its_oxygens_on_Hf": 0.75}}, "Si_O_Si_bridges": 43, "oxygens_on_one_Si": 10, "O_O_bonds": 0}, "structure_from_the_learned_potentials": {"cell_angstrom": [10.5, 10.5, 29.0], "elements": "O O O O O O O O O Si O O Si Si O Si Si Si O O O O O O O Si O O O O O Si O O O O O O O O O O Si Si Si O Si O O O Si O O O Si Si O O Si Si Si O Si O Si Si O O Si O Si Si O Hf O O Hf Hf Hf O O Hf Hf O O O O Hf O O O O Hf Hf Hf Hf Hf O O O O Hf Hf O O O Hf O Hf O O O Hf Hf O O Hf O O Hf O Hf O O O Hf Hf O O O O O O Hf O O O O O O O O O O Sn O Sn O Tm Sn Tm O O O O Sn O O O O O O O Sn O Sn O", "tags": "01101110110101000101001000100111001000011100110111111101000100000100111121112212122111121122111111222112222212221121222222121221111122122212111111111111111111111111111", "positions_angstrom": [[2.528, 2.356, 7.643], [2.752, 8.141, 10.849], [9.497, 0.808, 10.151], [9.384, 2.866, 5.37], [2.818, 3.188, 11.455], [0.654, 2.452, 12.771], [8.991, 6.316, 11.969], [5.701, 1.542, 8.028], [4.984, 1.992, 10.665], [1.599, 7.983, 9.747], [9.777, 0.232, 5.64], [0.559, 6.928, 10.329], [1.121, 2.605, 8.417], [8.092, 1.24, 10.808], [4.651, 5.591, 5.1], [5.046, 5.304, 8.254], [5.757, 1.38, 6.415], [9.904, 9.845, 9.624], [10.267, 6.33, 7.456], [8.47, 2.463, 14.859], [6.161, 8.542, 7.758], [0.676, 4.146, 8.26], [4.265, 9.306, 12.631], [8.3, 8.687, 6.088], [2.06, 7.514, 8.241], [2.782, 2.344, 6.024], [3.01, 0.397, 11.036], [6.246, 7.569, 5.315], [6.214, 5.723, 7.223], [9.14, 8.808, 10.608], [0.962, 9.474, 9.648], [10.056, 5.816, 10.89], [2.756, 3.814, 5.336], [6.211, 10.37, 5.941], [7.392, 2.364, 9.889], [10.495, 1.789, 7.575], [9.468, 9.701, 8.094], [2.093, 6.323, 5.931], [4.251, 1.66, 5.802], [4.725, 9.291, 9.823], [1.023, 2.34, 10.002], [6.75, 7.871, 10.429], [6.706, 8.83, 6.261], [8.045, 3.649, 5.956], [3.721, 9.415, 11.095], [3.679, 1.591, 13.206], [3.29, 5.213, 5.919], [7.704, 8.898, 12.856], [5.498, 10.239, 18.109], [4.86, 6.653, 9.145], [3.658, 1.806, 11.561], [5.499, 4.016, 9.104], [7.124, 10.435, 10.858], [1.438, 5.544, 18.042], [1.117, 7.121, 6.97], [7.552, 2.433, 13.482], [1.428, 1.684, 5.375], [7.371, 4.934, 5.128], [9.78, 4.975, 8.222], [1.185, 3.16, 11.418], [6.162, 5.963, 5.617], [6.855, 2.518, 5.98], [9.676, 9.382, 6.524], [8.59, 4.231, 7.396], [10.389, 1.69, 5.944], [5.643, 8.082, 9.24], [3.717, 4.89, 7.449], [0.492, 8.458, 6.278], [7.658, 8.945, 11.235], [9.161, 5.266, 9.658], [5.856, 2.466, 9.376], [7.833, 8.376, 14.377], [3.577, 9.045, 23.9], [4.818, 2.638, 14.928], [5.805, 7.924, 16.872], [3.689, 0.86, 15.657], [1.828, 2.645, 23.47], [1.828, 7.894, 23.467], [7.507, 3.429, 17.176], [7.08, 6.604, 23.836], [0.482, 4.018, 16.312], [3.577, 5.23, 22.369], [5.328, 7.893, 23.468], [9.068, 5.187, 18.12], [6.151, 1.756, 13.75], [2.325, 8.223, 18.756], [9.796, 4.834, 14.188], [0.082, 10.48, 22.369], [8.899, 10.296, 18.202], [5.074, 4.63, 14.839], [0.076, 3.795, 23.893], [5.327, 9.36, 22.08], [1.761, 1.327, 19.809], [5.43, 1.126, 19.672], [8.757, 6.449, 19.706], [2.111, 1.679, 16.619], [8.109, 5.577, 13.543], [7.946, 7.776, 18.579], [0.079, 6.606, 23.836], [3.579, 1.355, 23.842], [1.829, 4.109, 22.078], [0.248, 9.233, 18.458], [1.805, 6.6, 19.743], [8.83, 9.364, 22.076], [1.83, 1.382, 21.888], [8.831, 6.635, 21.882], [8.828, 2.643, 23.462], [0.079, 9.047, 23.894], [8.775, 1.367, 19.592], [7.075, 3.794, 23.889], [5.325, 1.381, 21.882], [7.079, 1.354, 23.833], [5.804, 6.03, 16.044], [0.152, 3.882, 18.569], [5.328, 6.632, 21.884], [7.675, 9.453, 15.55], [5.326, 2.644, 23.463], [8.827, 4.112, 22.075], [8.834, 1.384, 21.88], [0.078, 5.229, 22.368], [1.831, 6.631, 21.884], [7.078, 10.477, 22.367], [6.064, 2.399, 16.428], [3.578, 3.796, 23.895], [2.795, 8.901, 15.508], [7.077, 5.229, 22.367], [3.578, 10.478, 22.373], [7.069, 2.487, 19.089], [3.59, 5.545, 20.145], [7.047, 5.334, 20.255], [3.845, 6.418, 16.712], [10.492, 2.527, 20.05], [1.831, 9.358, 22.076], [8.829, 7.896, 23.464], [7.153, 0.219, 20.29], [3.578, 6.604, 23.839], [0.078, 1.354, 23.839], [5.326, 4.11, 22.073], [7.742, 5.117, 15.829], [7.079, 9.045, 23.893], [4.454, 2.862, 19.493], [0.716, 1.353, 15.372], [6.038, 4.874, 17.751], [0.045, 8.22, 16.738], [0.88, 8.32, 14.914], [1.254, 9.586, 13.475], [5.296, 4.61, 19.587], [0.171, 0.034, 20.163], [9.778, 5.968, 16.167], [10.386, 2.948, 14.538], [3.864, 8.694, 17.322], [7.295, 3.949, 12.944], [0.523, 4.62, 11.391], [0.115, 5.265, 20.224], [9.285, 7.556, 14.536], [7.2, 9.277, 17.509], [2.997, 3.38, 15.826], [6.814, 7.06, 14.408], [10.464, 7.7, 19.689], [1.264, 6.367, 15.105], [1.909, 2.758, 18.361], [1.687, 0.195, 17.998], [3.547, 0.368, 20.205], [2.371, 5.199, 16.272], [9.244, 2.54, 17.834], [3.111, 10.248, 13.963], [8.408, 1.708, 12.319]]}, "structure_after_r2SCAN": {"cell_angstrom": [10.5, 10.5, 29.0], "elements": "O O O O O O O O O Si O O Si Si O Si Si Si O O O O O O O Si O O O O O Si O O O O O O O O O O Si Si Si O Si O O O Si O O O Si Si O O Si Si Si O Si O Si Si O O Si O Si Si O Hf O O Hf Hf Hf O O Hf Hf O O O O Hf O O O O Hf Hf Hf Hf Hf O O O O Hf Hf O O O Hf O Hf O O O Hf Hf O O Hf O O Hf O Hf O O O Hf Hf O O O O O O Hf O O O O O O O O O O Sn O Sn O Tm Sn Tm O O O O Sn O O O O O O O Sn O Sn O", "tags": "01101110110101000101001000100111001000011100110111111101000100000100111121112212122111121122111111222112222212221121222222121221111122122212111111111111111111111111111", "positions_angstrom": [[2.528, 2.356, 7.643], [2.815, 8.128, 10.835], [9.572, 0.812, 10.07], [9.384, 2.866, 5.37], [2.947, 3.15, 11.449], [0.823, 2.36, 12.721], [9.124, 6.246, 11.994], [5.701, 1.542, 8.028], [5.087, 1.947, 10.668], [1.648, 7.981, 9.747], [9.777, 0.232, 5.64], [0.63, 6.912, 10.342], [1.121, 2.605, 8.417], [8.182, 1.22, 10.755], [4.651, 5.591, 5.1], [5.046, 5.304, 8.254], [5.757, 1.38, 6.415], [9.971, 9.837, 9.598], [10.267, 6.33, 7.456], [8.687, 2.326, 14.83], [6.161, 8.542, 7.758], [0.676, 4.146, 8.26], [4.43, 9.233, 12.579], [8.3, 8.687, 6.088], [2.06, 7.514, 8.241], [2.782, 2.344, 6.024], [3.092, 0.358, 11.065], [6.246, 7.569, 5.315], [6.214, 5.723, 7.223], [9.238, 8.801, 10.602], [1.03, 9.476, 9.623], [10.165, 5.765, 10.888], [2.756, 3.814, 5.336], [6.211, 10.37, 5.941], [7.453, 2.35, 9.866], [10.495, 1.789, 7.575], [9.468, 9.701, 8.094], [2.093, 6.323, 5.931], [4.251, 1.66, 5.802], [4.802, 9.279, 9.812], [1.116, 2.314, 9.992], [6.839, 7.864, 10.402], [6.706, 8.83, 6.261], [8.045, 3.649, 5.956], [3.808, 9.38, 11.076], [3.846, 1.521, 13.206], [3.29, 5.213, 5.919], [7.85, 8.814, 12.842], [5.831, 10.044, 18.028], [4.894, 6.64, 9.172], [3.771, 1.761, 11.565], [5.513, 4.006, 9.096], [7.222, 10.414, 10.869], [1.737, 5.308, 17.94], [1.117, 7.121, 6.97], [7.768, 2.308, 13.441], [1.428, 1.684, 5.375], [7.371, 4.934, 5.128], [9.78, 4.975, 8.222], [1.318, 3.122, 11.392], [6.162, 5.963, 5.617], [6.855, 2.518, 5.98], [9.676, 9.382, 6.524], [8.59, 4.231, 7.396], [10.389, 1.69, 5.944], [5.701, 8.058, 9.239], [3.717, 4.89, 7.449], [0.492, 8.458, 6.278], [7.756, 8.918, 11.225], [9.22, 5.231, 9.688], [5.908, 2.463, 9.365], [8.072, 8.238, 14.33], [3.925, 8.748, 23.801], [5.082, 2.476, 14.901], [6.084, 7.72, 16.902], [3.966, 0.667, 15.622], [2.176, 2.347, 23.371], [2.176, 7.596, 23.368], [7.817, 3.215, 17.085], [7.428, 6.307, 23.737], [0.759, 3.813, 16.232], [3.925, 4.932, 22.27], [5.676, 7.596, 23.369], [9.372, 4.915, 18.05], [6.383, 1.593, 13.704], [2.618, 7.976, 18.677], [10.021, 4.681, 14.154], [0.429, 10.183, 22.27], [9.236, 10.038, 18.133], [5.338, 4.458, 14.81], [0.424, 3.498, 23.794], [5.674, 9.063, 21.981], [2.108, 1.062, 19.71], [5.769, 0.882, 19.596], [9.093, 6.181, 19.613], [2.37, 1.488, 16.532], [8.315, 5.42, 13.553], [8.33, 7.506, 18.442], [0.427, 6.308, 23.737], [3.927, 1.058, 23.743], [2.176, 3.812, 21.979], [0.588, 8.967, 18.396], [2.13, 6.333, 19.648], [9.178, 9.067, 21.977], [2.178, 1.085, 21.789], [9.179, 6.338, 21.783], [9.176, 2.345, 23.364], [0.427, 8.75, 23.795], [9.102, 1.112, 19.497], [7.423, 3.496, 23.79], [5.672, 1.084, 21.783], [7.427, 1.057, 23.734], [6.073, 5.86, 16.017], [0.463, 3.617, 18.483], [5.676, 6.335, 21.786], [7.929, 9.295, 15.524], [5.674, 2.346, 23.364], [9.175, 3.815, 21.976], [9.181, 1.087, 21.781], [0.425, 4.932, 22.269], [2.178, 6.334, 21.786], [7.426, 10.18, 22.268], [6.33, 2.216, 16.396], [3.926, 3.499, 23.797], [3.032, 8.727, 15.413], [7.425, 4.932, 22.269], [3.926, 10.181, 22.274], [7.394, 2.244, 19.023], [3.916, 5.268, 20.051], [7.389, 5.061, 20.165], [4.103, 6.274, 16.617], [10.821, 2.252, 19.96], [2.179, 9.06, 21.977], [9.177, 7.598, 23.365], [7.495, -0.055, 20.19], [3.926, 6.307, 23.741], [0.426, 1.057, 23.741], [5.673, 3.813, 21.974], [8.014, 4.967, 15.798], [7.426, 8.748, 23.794], [4.761, 2.604, 19.415], [0.984, 1.181, 15.269], [6.326, 4.658, 17.69], [0.362, 7.982, 16.665], [1.132, 8.127, 14.816], [1.454, 9.454, 13.427], [5.626, 4.339, 19.514], [0.534, -0.243, 20.077], [10.065, 5.805, 16.134], [10.611, 2.793, 14.497], [4.131, 8.566, 17.248], [7.485, 3.821, 12.926], [0.661, 4.584, 11.371], [0.456, 4.99, 20.129], [9.531, 7.425, 14.486], [7.518, 9.048, 17.468], [3.271, 3.2, 15.79], [7.048, 6.928, 14.396], [10.796, 7.428, 19.616], [1.536, 6.176, 14.992], [2.225, 2.519, 18.289], [2.022, -0.051, 17.888], [3.888, 0.086, 20.097], [2.66, 5.033, 16.162], [9.55, 2.29, 17.743], [3.298, 10.142, 13.924], [8.616, 1.638, 12.254]]}, "notes_on_the_results": {"known_limit": "Where our DFT code holds a lanthanide's 4f shell in the core, it uses pslibrary's PAW files with an added f projector. That projector was set by agreement with VASP, so a repeat in VASP isn't wholly independent. "}, "run_times": ["melt and quench of 2 cells with the learned potential PET-MAD, 64 runs (167 atoms): 2,134 to 5,450 s each on 4 vCPUs (AMD EPYC, Intel Xeon).", "r²SCAN relaxation in our DFT code, 127 runs (167 atoms): 148 to 1,973 s each on 16 vCPUs (AMD EPYC, Intel Xeon).", "HSE06 single point in our DFT code, 4 runs (167 atoms): 492 to 807 s each on 16 vCPUs (AMD EPYC)."]}